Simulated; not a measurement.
{"formula": "Fe3O4", "space_group": "Fd-3m", "property": "relaxed structure and ground state", "method": {"name": "vdW-DF-cx", "program": "VASP 6.6.1", "in_general": "The crystal is relaxed with density functional theory in VASP, a plane-wave PAW code, using vdW-DF-cx, a nonlocal van der Waals functional, with spin. DFT starts from a learned potential's guess (PET-MAD or PET-OMat) where that lies near the starting structure, and from the starting structure too where the guess goes far. A few collinear magnetic orders are tried wherever a moment survives, and the relaxation keeps the starting symmetry unless such an order lowers it. All this is at 0 K, for perfectly ordered crystals, without zero-point energy, spin–orbit coupling or a Hubbard U. VASP gives the energies, forces and stresses, and our own optimiser moves the atoms and the cell, with the stress corrected for the finite cutoff.", "caveats": ["This functional's exchange is a GGA's, which makes a magnetic insulator's gap far too narrow, or closes it. In our test rev-vdW-DF2 gave NiCl₂ 1.0 eV, where HSE06 gave 4.2.", "The ground state's runs didn't search the filling of the open d or f shell, so a state of lower energy, perhaps with a gap, may have been missed."]}, "notes": ["This functional's exchange is a GGA's, which makes a magnetic insulator's gap far too narrow, or closes it. In our test rev-vdW-DF2 gave NiCl₂ 1.0 eV, where HSE06 gave 4.2."], "values": {"volume_Å3_per_atom": 10.19, "density_g_per_cm3": 5.39, "formation_energy_eV_per_atom": -1.349, "band_gap_eV": 0.0, "magnetic_order": "ferrimagnetic", "net_spin_moment_μB_per_formula_unit": 4.0, "largest_atomic_spin_moment_μB": 3.35}, "structure": {"origin_choice": 2, "cell": {"a": 8.294}, "sites": [["Fe", "8a", 0.125, 0.125, 0.125], ["Fe", "16d", 0.5, 0.5, 0.5], ["O", "32e", 0.2545, 0.2545, 0.2545]], "relaxed_in": "vdW-DF-cx", "starting_structure": "a measured one from the Crystallography Open Database", "before_relaxation": {"space_group": "Fd-3m", "origin_choice": 2, "cell": {"a": 8.395}, "sites": [["Fe", "8a", 0.125, 0.125, 0.125], ["Fe", "16d", 0.5, 0.5, 0.5], ["O", "32e", 0.2546, 0.2546, 0.2546]]}}, "measured": ["Measured at 293 K: a = 8.395 Å (Gatta et al., Physics and Chemistry of Minerals, 2007; COD 9010939). The relaxed volume is 3.6% smaller. In the measured cell, the relaxed fractional coordinates put every atom within 0.01 Å of its measured place."], "notes_on_the_results": {"notes": ["Relaxed Fe₃O₄: space group Fd-3m, 14 atoms in the primitive cell, 10.19 Å³ per atom, 5.39 g/cm³", "Neighbours: Fe1 has 4 O at 1.86 Å [FeO₄ tetrahedron]. Fe2 has 6 O at 2.04 Å [FeO₆ octahedron]. O has 4 Fe (1 at 1.86 and 3 at 2.04 Å). The shortest Fe–Fe distance is 2.93 Å.", "Formation energy: −1.349 eV per atom, from ferromagnetic bcc Fe (space group Im-3m) and O₂ molecules.", "Magnetism: ferrimagnetic, with a net moment of 4.00 μB per formula unit (μ₀M = 0.654 T). Spins are parallel out to 2.93 Å, and opposed in all of the Fe1–Fe2 pairs at 3.44 Å and in none of the Fe1–Fe1 pairs at 3.59 Å. The moments within atomic spheres, whose radii are about 0.4 of each atom's shortest bond and so grow with it, are Fe1 −3.12, Fe2 3.35, O 0.08 μB.", "This is the lowest state found from 19 collinear starts. On the structure relaxed from parallel spins, rougher runs with fewer k-points give the states these energies in meV per Fe, by the share of pairs that are opposed: this order (none of Fe2–Fe2 at 2.97 Å and all of Fe1–Fe2 at 3.49 Å), −421; half of Fe2–Fe2 at 2.97 Å and 3/4 of Fe1–Fe2 at 3.49 Å, −303; half of Fe2–Fe2 at 2.97 Å and half of Fe1–Fe2 at 3.49 Å, −228; parallel, 0. With each relaxed and with the full k-points, this state lies 452 meV per Fe below parallel spins. The list leaves out further states, from −226 up.", "Band gap (vdW-DF-cx): none, so it is a metal. The density of states at the Fermi level, averaged over about 0.1 eV, is 0.42 per eV per atom. Its spin polarisation is 100%, in favour of the minority spin. It is a half-metal: the majority spin has a gap of 0.62 eV, with the Fermi level 0.21 eV above the gap's lower edge."]}, "run_times": {"this_calculation": ["VASP, vdW-DF-cx single point, 23 runs (14 atoms): from 41 s (3×3×3 k-mesh, spin-polarised, light settings) to 3.7 min (5×5×5 k-mesh, spin-polarised, light settings) on 16 vCPUs, summing to 51 min.", "VASP, vdW-DF-cx single point, 2 runs (28 atoms, spin-polarised, light settings): 3.6 min (64 k-points) and 4.6 min (54 k-points) on 32 vCPUs.", "The learned potential PET-OMat, finite-difference Hessian to precondition DFT's relaxation, 2 runs (14 atoms): 7 to 11 s each on 4 vCPUs (AMD EPYC).", "VASP, vdW-DF-cx relaxation, 2 runs (14 atoms, 5×5×5 k-mesh, spin-polarised): 5.5 min (4 steps) and 7.9 min (5 steps) on 16 vCPUs.", "VASP, vdW-DF-cx single point with band energies (14 atoms, 7×7×7 k-mesh, bands at 49 k-points, spin-polarised): 6.3 min on 16 vCPUs (Intel Xeon).", "Together these used 23 vCPU-hours."]}}